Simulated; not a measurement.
{"material": "amorphous SiO₂/largely crystalline HfO₂ with an oxide layer of 50% Rb and 50% Ta", "family": "dipole layers between amorphous silica and largely crystalline hafnia", "design": {"dopant": "Rb", "codopant": "Ta", "share": 50}, "added_cations_1e14_per_cm2": {"Rb": 3.63, "Ta": 3.63}, "method": "Learned potentials made this structure. NEP89 quenched the two films, and PET-MAD relaxed them, and then, with every mass set to 25 u, melted the middle of the stack at 5000 K, held it at 3200 K for 4.5 ps, cooled it to 1400 K in 9 ps and then to 100 K, and relaxed it. r²SCAN at 500 eV (PAW, Γ point, dipole correction) then relaxed it for up to 12 steps, towards 0.12 eV/Å. Atoms tagged 0 stayed where the potentials put them, and those tagged 2 moved as one body. The undoped stacks' and crystalline oxides' values were calculated beforehand in the DFT code, with the same PAW files. A threshold shift is the vacuum step of a blank, which is the same stack with a layer of HfO₂, less this stack's.", "check_against_measurements": "This method missed its check: for six elements, differences between mean shifts were 0.32 V off, where 0.25 was allowed and predicting no change gives 0.44. That supports a large change's direction, and not its size. The other quantities are unchecked. No measured shift was compared for Rb.", "limits": "There is no silicon channel, gate metal or fixed charge, and the layer was put at the interface by hand. The potentials have no explicit long-range electrostatics. PET-MAD's energies favour large dipoles more than r²SCAN's do, so it probably exaggerates differences between layers. The slab's free faces can set its gap. The melt's height is fixed by an assumed volume for each oxide, which the added thickness mostly repeats.", "note": "This is one small glass. Its step scatters from glass to glass by 0.6 to 1.2 V, depending on the layer, so only the mean of many is a prediction. A state's shares are as the DFT code divides it among the atoms, and another division would give other shares.", "zero_of_the_shifts": "The blank only adds HfO₂ to HfO₂, which should shift nothing, yet its vacuum step lies 0.26 ± 0.05 V from that of the stack with no layer, for an unknown cause. So the zero of these shifts is unsure by about that much, and those from the blank were mostly more negative than the measured ones.", "threshold_shift_of_all_cells_V": {"mean": -1.18, "standard_error": 0.084, "cells": 128, "mean_from_the_stack_with_no_layer": -0.916}, "r2SCAN": {"vacuum_step_hafnia_less_silica_eV": -0.253, "slab_gap_eV": 3.501, "highest_filled_state_shares": {"O": 0.93, "Si": 0.07, "Hf": 0.0, "Rb": 0.0, "Ta": 0.0}, "lowest_empty_state_shares": {"O": 0.37, "Si": 0.02, "Hf": 0.01, "Rb": 0.0, "Ta": 0.6}, "threshold_shift_V": -1.653, "largest_force_left_eV_per_angstrom": 0.155, "dopants": {"Rb": {"effective_coordination_number": 6.74, "oxygen_bond_angstrom": 3.017, "share_of_its_oxygens_on_Si": 0.61, "share_of_its_oxygens_on_Hf": 0.35}, "Ta": {"effective_coordination_number": 5.26, "oxygen_bond_angstrom": 1.967, "share_of_its_oxygens_on_Si": 0.16, "share_of_its_oxygens_on_Hf": 0.68}}, "Si_O_Si_bridges": 45, "oxygens_on_one_Si": 6, "O_O_bonds": 0}, "structure_from_the_learned_potentials": {"cell_angstrom": [10.5, 10.5, 29.0], "elements": "O O O O O Si O Si O O O O Si O Si O Si O Si O O O O Si O Si Si Si O Si O O O Si O Si Si O Si Si O O Si O O Si O Si O O O O O O O Si Si O O O O Si O O O O O O Si O O Si O Hf O O O O Hf Hf O O Hf O O Hf O O Hf O Hf O O O O O Hf O Hf O O O O O O O Hf O O O Hf Hf Hf O O Hf O Hf Hf O O O Hf Hf Hf O O O O O O Hf Hf Hf O O Hf O O O O O O Hf O Rb Ta O Ta O O O O Ta O Rb O Ta O O O O Rb Rb", "tags": "00010111010101100110000000010110111000000010110111001100010111111011110112222121121122112121222212112222122121122112121222111122211211121111121211111111111111111111", "positions_angstrom": [[1.98, 3.914, 7.762], [7.871, 2.614, 7.879], [5.545, 5.747, 6.384], [7.054, 9.292, 9.886], [4.013, 0.08, 5.803], [2.146, 1.341, 11.978], [3.545, 4.871, 10.438], [1.038, 4.291, 11.592], [9.98, 6.447, 5.002], [8.899, 2.059, 13.023], [4.756, 4.007, 8.151], [5.383, 2.938, 12.528], [0.583, 4.335, 8.491], [4.93, 7.699, 9.907], [3.289, 7.814, 10.061], [0.914, 9.46, 8.741], [7.845, 2.907, 6.264], [1.796, 2.888, 11.681], [2.133, 10.38, 9.35], [8.814, 4.104, 5.743], [8.344, 1.584, 5.429], [6.611, 7.559, 8.061], [1.002, 4.284, 5.348], [5.262, 9.753, 6.42], [1.362, 9.98, 6.227], [8.335, 0.04, 5.951], [10.143, 5.045, 5.842], [7.619, 0.039, 10.761], [5.351, 8.254, 5.796], [1.378, 0.334, 14.967], [8.347, 10.005, 12.133], [2.798, 0.661, 8.055], [10.112, 4.292, 12.371], [5.012, 1.767, 11.479], [6.535, 6.929, 14.337], [9.176, 7.733, 5.64], [5.084, 4.227, 6.582], [10.095, 8.07, 6.937], [2.203, 3.553, 6.174], [0.196, 9.522, 7.292], [6.27, 3.27, 6.014], [4.989, 9.603, 8.007], [5.994, 4.399, 12.141], [9.394, 0.018, 7.206], [8.608, 0.898, 9.793], [4.707, 3.996, 9.727], [2.123, 1.965, 5.868], [3.439, 5.728, 11.831], [6.286, 0.823, 11.235], [6.049, 4.523, 10.508], [6.756, 10.362, 6.291], [8.835, 9.25, 5.022], [2.264, 7.102, 9.141], [3.742, 0.962, 12.038], [10.26, 2.956, 8.664], [2.582, 0.539, 6.456], [6.294, 7.138, 6.513], [3.192, 9.449, 10.104], [7.734, 7.048, 5.832], [2.397, 9.596, 15.227], [8.511, 3.275, 10.563], [8.735, 3.426, 12.181], [7.511, 4.404, 12.706], [2.007, 5.27, 12.461], [1.506, 0.701, 10.61], [10.331, 5.324, 7.444], [4.54, 2.422, 10.082], [0.732, 4.817, 10.054], [8.816, 2.419, 9.207], [4.816, 5.415, 12.682], [3.7, 4.014, 5.765], [5.86, 8.619, 8.999], [5.113, 2.559, 20.342], [1.675, 7.548, 22.471], [5.172, 0.865, 23.998], [10.424, 1.178, 22.172], [5.171, 3.672, 23.936], [1.64, 5.138, 20.101], [8.675, 2.298, 22.466], [5.1, 1.427, 18.631], [5.247, 1.68, 16.53], [1.672, 0.865, 23.993], [3.347, 3.968, 19.865], [6.927, 7.919, 18.318], [5.176, 8.925, 23.944], [5.176, 7.549, 22.475], [3.355, 5.438, 18.361], [1.613, 2.568, 20.252], [3.425, 10.213, 23.57], [1.676, 10.408, 19.946], [10.426, 10.215, 23.568], [8.733, 5.089, 19.978], [3.424, 1.179, 22.178], [8.675, 6.112, 23.996], [5.17, 6.111, 23.998], [6.928, 8.957, 21.993], [1.574, 1.309, 18.315], [10.424, 6.431, 22.176], [8.685, 1.342, 18.49], [5.286, 7.805, 20.376], [1.673, 6.111, 23.991], [3.424, 6.432, 22.176], [1.671, 3.672, 23.931], [6.924, 6.433, 22.183], [3.56, 7.939, 18.577], [3.418, 3.701, 21.981], [10.422, 4.961, 23.56], [5.06, 7.048, 16.647], [10.424, 8.952, 21.99], [8.727, 2.557, 20.283], [10.455, 3.941, 19.828], [3.42, 4.962, 23.562], [5.173, 2.297, 22.469], [6.88, 2.564, 18.477], [8.327, 6.716, 16.505], [6.926, 10.215, 23.574], [3.363, 2.545, 18.376], [1.673, 2.297, 22.462], [6.898, 9.214, 19.85], [1.678, 8.923, 23.939], [8.673, 3.673, 23.934], [10.419, 3.703, 21.977], [3.519, 8.678, 16.654], [5.187, 6.531, 18.734], [10.38, 9.273, 19.831], [8.582, 10.38, 19.971], [6.922, 3.706, 21.983], [6.924, 1.182, 22.184], [8.676, 8.924, 23.948], [6.807, 0.068, 18.067], [10.415, 7.831, 18.457], [6.922, 4.962, 23.567], [6.94, 3.986, 19.875], [3.376, 9.339, 19.943], [8.61, 7.845, 20.301], [8.679, 0.866, 23.995], [8.666, 6.594, 18.546], [10.382, 2.644, 18.245], [5.134, 5.035, 20.145], [6.862, 5.374, 18.347], [10.365, 0.112, 18.249], [3.433, 8.955, 21.988], [2.034, 7.222, 16.825], [8.676, 7.551, 22.476], [0.085, 5.404, 18.188], [10.034, 4.005, 15.75], [1.604, 6.597, 18.566], [3.38, 10.383, 17.966], [6.838, 7.7, 15.88], [5.416, 9.381, 15.908], [6.763, 0.941, 14.199], [3.258, 7.314, 11.657], [1.681, 0.986, 13.459], [6.563, 0.496, 16.079], [1.679, 7.82, 20.255], [4.829, 4.331, 15.76], [10.294, 10.462, 14.613], [8.556, 0.258, 13.934], [7.854, 9.333, 15.089], [1.471, 1.356, 16.214], [5.134, 10.382, 20.012], [8.316, 1.292, 16.328], [10.002, 7.355, 9.872], [5.08, 8.986, 12.988]]}, "structure_after_r2SCAN": {"cell_angstrom": [10.5, 10.5, 29.0], "elements": "O O O O O Si O Si O O O O Si O Si O Si O Si O O O O Si O Si Si Si O Si O O O Si O Si Si O Si Si O O Si O O Si O Si O O O O O O O Si Si O O O O Si O O O O O O Si O O Si O Hf O O O O Hf Hf O O Hf O O Hf O O Hf O Hf O O O O O Hf O Hf O O O O O O O Hf O O O Hf Hf Hf O O Hf O Hf Hf O O O Hf Hf Hf O O O O O O Hf Hf Hf O O Hf O O O O O O Hf O Rb Ta O Ta O O O O Ta O Rb O Ta O O O O Rb Rb", "tags": "00010111010101100110000000010110111000000010110111001100010111111011110112222121121122112121222212112222122121122112121222111122211211121111121211111111111111111111", "positions_angstrom": [[1.98, 3.914, 7.762], [7.871, 2.614, 7.879], [5.545, 5.747, 6.384], [7.124, 9.365, 9.795], [4.013, 0.08, 5.803], [2.027, 1.502, 11.821], [3.388, 4.967, 10.326], [0.904, 4.394, 11.525], [9.98, 6.447, 5.002], [8.547, 2.245, 12.973], [4.756, 4.007, 8.151], [5.396, 3.062, 12.472], [0.583, 4.335, 8.491], [4.993, 7.822, 9.998], [3.334, 7.863, 9.873], [0.914, 9.46, 8.741], [7.845, 2.907, 6.264], [1.713, 3.031, 11.448], [2.118, 10.397, 9.321], [8.814, 4.104, 5.743], [8.344, 1.584, 5.429], [6.611, 7.559, 8.061], [1.002, 4.284, 5.348], [5.262, 9.753, 6.42], [1.362, 9.98, 6.227], [8.335, 0.04, 5.951], [10.143, 5.045, 5.842], [7.532, 0.141, 10.724], [5.351, 8.254, 5.796], [1.02, 0.498, 14.635], [8.172, 10.151, 12.114], [2.798, 0.661, 8.055], [9.993, 4.341, 12.311], [4.938, 1.87, 11.485], [6.221, 7.206, 13.8], [9.176, 7.733, 5.64], [5.084, 4.227, 6.582], [10.095, 8.07, 6.937], [2.203, 3.553, 6.174], [0.196, 9.522, 7.292], [6.27, 3.27, 6.014], [4.989, 9.603, 8.007], [5.87, 4.571, 12.096], [9.394, 0.018, 7.206], [8.602, 0.989, 9.829], [4.59, 4.08, 9.709], [2.123, 1.965, 5.868], [3.269, 5.789, 11.724], [6.124, 0.898, 10.996], [5.904, 4.686, 10.468], [6.756, 10.362, 6.291], [8.835, 9.25, 5.022], [2.571, 7.214, 8.704], [3.608, 1.16, 12.081], [10.26, 2.956, 8.664], [2.582, 0.539, 6.456], [6.294, 7.138, 6.513], [3.158, 9.486, 10.104], [7.734, 7.048, 5.832], [2.014, 9.741, 14.763], [8.397, 3.421, 10.469], [8.56, 3.578, 12.088], [7.414, 4.661, 12.592], [1.874, 5.331, 12.435], [1.457, 0.784, 10.489], [10.331, 5.324, 7.444], [4.383, 2.538, 10.12], [0.635, 4.97, 10.002], [8.796, 2.473, 9.204], [4.602, 5.479, 12.617], [3.7, 4.014, 5.765], [5.906, 8.658, 8.993], [4.557, 2.761, 19.792], [1.093, 7.758, 21.934], [4.59, 1.075, 23.462], [9.842, 1.388, 21.636], [4.589, 3.882, 23.4], [1.071, 5.343, 19.568], [8.093, 2.508, 21.929], [4.524, 1.598, 18.11], [4.609, 1.852, 15.985], [1.09, 1.075, 23.457], [2.785, 4.156, 19.346], [6.359, 8.097, 17.773], [4.594, 9.135, 23.408], [4.594, 7.759, 21.939], [2.786, 5.574, 17.828], [1.028, 2.772, 19.72], [2.843, 10.424, 23.034], [1.126, 10.583, 19.438], [9.844, 10.426, 23.032], [8.16, 5.275, 19.493], [2.842, 1.389, 21.642], [8.093, 6.323, 23.459], [4.588, 6.321, 23.462], [6.346, 9.167, 21.457], [0.998, 1.508, 17.889], [9.842, 6.641, 21.64], [8.113, 1.523, 17.994], [4.71, 8.007, 19.822], [1.091, 6.322, 23.455], [2.842, 6.642, 21.639], [1.089, 3.882, 23.395], [6.342, 6.643, 21.647], [2.962, 8.043, 18.084], [2.836, 3.912, 21.445], [9.84, 5.171, 23.024], [4.515, 7.154, 16.104], [9.842, 9.162, 21.454], [8.145, 2.745, 19.739], [9.872, 4.139, 19.304], [2.838, 5.172, 23.026], [4.591, 2.508, 21.933], [6.325, 2.737, 17.915], [7.813, 6.791, 16.04], [6.344, 10.425, 23.038], [2.797, 2.719, 17.876], [1.091, 2.507, 21.926], [6.328, 9.399, 19.317], [1.096, 9.133, 23.403], [8.091, 3.884, 23.398], [9.837, 3.913, 21.441], [3.005, 8.74, 16.17], [4.622, 6.671, 18.21], [9.816, 9.458, 19.304], [8.008, 10.576, 19.447], [6.34, 3.916, 21.447], [6.342, 1.393, 21.648], [8.094, 9.134, 23.411], [6.255, 0.26, 17.528], [9.858, 8.018, 17.924], [6.34, 5.173, 23.031], [6.364, 4.149, 19.344], [2.842, 9.507, 19.408], [8.045, 8.052, 19.765], [8.097, 1.076, 23.459], [8.114, 6.765, 18.076], [9.792, 2.826, 17.722], [4.557, 5.227, 19.632], [6.313, 5.552, 17.864], [9.8, 0.3, 17.734], [2.851, 9.166, 21.452], [1.478, 7.337, 16.292], [8.094, 7.761, 21.939], [-0.51, 5.584, 17.686], [8.998, 4.331, 15.337], [1.026, 6.781, 18.065], [2.897, 10.511, 17.495], [6.359, 7.823, 15.435], [4.862, 9.493, 15.413], [6.216, 0.868, 13.719], [3.009, 7.334, 11.422], [1.289, 1.212, 13.185], [5.878, 0.622, 15.561], [1.094, 8.015, 19.719], [3.143, 4.233, 15.323], [9.966, 10.532, 14.421], [8.214, 0.468, 13.94], [7.419, 9.473, 14.945], [1.115, 1.562, 15.829], [4.595, 10.583, 19.511], [7.784, 1.436, 15.698], [9.766, 7.504, 10.029], [4.756, 9.133, 12.594]]}, "run_times": ["melt and quench of 2 cells with the learned potential PET-MAD, 64 runs (164 atoms): 2,657 to 6,683 s each on 4 vCPUs (AMD EPYC, Intel Xeon).", "r²SCAN relaxation, 128 runs (164 atoms): 102 to 1,099 s each on 16 vCPUs (AMD EPYC, Intel Xeon).", "HSE06 single point, 4 runs (164 atoms): 450 to 1,037 s each on 16 vCPUs (AMD EPYC, Intel Xeon)."]}